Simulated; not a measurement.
{"formula": "Pr2InGe2", "space_group": "P4/mbm", "property": "optical response and colour of a metal", "method": {"name": "r²SCAN", "program": "our DFT code", "known_error": "In our tests on 21 metals, its reflectance near 633 nm missed the measured one by 4 percentage points in the median, but by 19 to 28 in copper, TiN and AuAl₂, and in an earlier test by 38 in VN."}, "notes": ["The spectrum is that of independent particles, without local fields or spin–orbit coupling. The free electrons' damping isn't calculated, but taken as 0.1 eV. The transitions between bands are smeared by 0.1 eV, and their lifetimes, which would smooth peaks and dips, are left out.", "A reflectance is a flat surface's at normal incidence, and the colour is that of its mirror reflection in daylight. They and ε are means over polarisations. The film is free-standing and has that mean ε, and the sunlight is AM1.5G. The sphere is far smaller than the wavelength, and a value for a range is a mean over photon energy.", "The 4f electrons of Pr are held in the core, so every transition from or to them is missing.", "The lowest plasmon is taken as the first energy at which ε₁ rises through zero with an ε₂ under 2, or under 5 if that zero is sharp. The strongest peak of energy loss can lie far higher. Over 8 eV ε₁ often grazes zero, so the plasmon can be many eV wide, and another zero could have counted. Its energy hasn't been tested against measurement.", "The remaining notes are on the crystal's structure and ground state.", "Pr is calculated as trivalent, with its 4f electrons held in the core, so their moment and levels are left out. Its PAW file is pslibrary's, regenerated with an added f projector that was set by agreement with VASP."], "values": {"unscreened_plasma_energy_of_free_electrons_eV": 3.39, "least_unscreened_plasma_energy_over_polarisations_eV": 3.0, "polarisation_of_plasmon_and_onset": "along c", "lowest_plasmon_eV": 13.95, "interband_onset_eV": null, "reflectance_percent": {"450 nm": 53, "550 nm": 53, "633 nm": 57, "650 nm": 57}, "permittivity_at_633_nm": {"ε1": 3.8, "ε2": 26}, "interband_ε2": {"0.5 eV": 27, "0.75 eV": 22, "1 eV": 26, "1.25 eV": 28, "1.5 eV": 26, "2 eV": 25, "3 eV": 18, "5 eV": 8.0}, "colour_CIELAB": {"L*": 78, "a*": 2, "b*": 1, "C*": 2}, "sunlight_absorbed_by_an_opaque_piece_percent": 45, "daylight_through_a_10_nm_film_percent": 20, "width_of_hyperbolic_range_eV": 0.0, "absorption_of_a_small_sphere_in_water_um2_per_um3": {"400 to 700 nm": 13, "700 to 1350 nm": 4.1}, "mean_interband_ε2_from_800_to_2500_nm": 25}, "structure": {"cell": {"a": 7.609, "c": 4.386}, "sites": [["Pr", "4g", 0.1805, 0.6805, 0], ["In", "2b", 0, 0, 0.5], ["Ge", "4h", 0.3834, 0.8834, 0.5]], "relaxed_in": "r²SCAN", "starting_structure": "a measured one from the Crystallography Open Database"}, "ground_state": {"method": "r²SCAN", "program": "our DFT code", "energy_above_hull_meV_per_atom": 0, "magnetic_order_without_4f_moments": "none"}, "notes_on_the_results": {"notes": ["The free electrons' plasma energy is 3.39 eV (3.0 across c and 4.1 along c). The plasmon is given for light polarised along c, where the crystal conducts best. That polarisation's ε₁ first rises through zero at 0.90 eV, but with an ε₂ of 15 that is too damped to count as a plasmon. The lowest zero that is sharp, or has little loss, is the plasmon at 13.95 eV.", "Up to 8 eV, the mean ε₂ of the transitions between bands has a local peak of 28 at 1.7 eV. For light polarised along c, the ε₂ of the transitions between bands is already over 1 at 0.3 eV, the lowest energy that is looked at, so no onset is given. A clear window, in which it stays under 1 just above the plasmon, is looked for only where the plasmon lies under 5 eV.", "At 633 nm, by axis, ε is 7.9 + 30i across c and −4.3 + 18i along c.", "The absorption of a small sphere of it in water has no strong, clear peak between 0.5 and 5 eV, but rises to 65 μm² per μm³ by 5 eV. The sphere's plasmon needs ε₁ near −3.5 and a small ε₂.", "From 2.69 eV to 4.23 eV, ε₁ is negative for one polarisation and positive for another, and that is the widest of several such stretches. But to count as hyperbolic it has to be larger in size than ε₂ in both, and no such range is 0.05 eV wide. Within that stretch it comes nearest at 3.52 eV, where ε is −7.6 + 16i across c and 3.6 + 10i along c."]}, "run_times": {"this_property": ["Our DFT code, r²SCAN single point with independent-particle optics (10 atoms, 224 k-points, 91 empty bands): 16 min on 4 vCPUs (AMD EPYC)."]}}